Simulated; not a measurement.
{"formula": "Y5Al3C4", "space_group": "P4/mbm", "property": "phonon spectrum", "method": {"name": "harmonic phonons by finite displacements in r²SCAN", "program": "The DFT code for the forces and phonopy 4.13 for the interpolation, with our own scripts for the force constants and sums", "known_error": "In our tests on crystals that r²SCAN makes metals without moments, the entropy at 298 K was typically 2% from the measured one and at worst 13% too low (13 crystals), the highest optical frequency at Γ, without any longitudinal shift, typically 4% and at worst 14% (14), and the zone's boundary wasn't tested."}, "notes": ["The force constants are from frozen waves at 7 distinct wavevectors, on a superlattice that is at least 14 Å across.", "The electrons are smeared by 0.15 eV, which weakens any anomaly that comes from the Fermi surface.", "The sums over the modes are given whether or not the crystal survives to each temperature, and leave out anharmonicity, thermal expansion and the electrons' part.", "The k-points can move a metal's low modes far: in our tests a denser mesh raised one by half in one metal, and made a large imaginary one real in another.", "An instability that the Fermi surface causes between the calculated wavevectors could be missed, as could a weak one to a uniform strain.", "The Debye temperature is that of a Debye spectrum with the same mean frequency, and can lie far from the usual one, which rests on the sound waves.", "The dispersion's lines are in the reciprocal axes of the conventional cell, and run from Γ up to the wave that doubles the primitive cell. A point with * is interpolated, which is least sure for the lowest branches, and can make a real mode imaginary."], "values": {"has_imaginary_modes": false, "highest_frequency_cm-1": 594, "optical_frequencies_at_gamma_cm-1": [69, 85, 94, 94, 110, 110, 119, 119, 119, 126, 127, 139, 142, 144, 147, 147, 147, 149, 163, 163, 171, 184, 184, 184, 200, 200, 210, 217, 217, 219, 219, 230, 235, 235, 236, 240, 240, 247, 248, 262, 262, 265, 278, 278, 288, 409, 409, 426, 428, 428, 431, 431, 431, 453, 453, 455, 467, 493, 494, 494, 504, 530, 530, 546, 552, 554, 554, 559, 579], "frequencies_at_zone_boundary_cm-1": {"X": [54, 54, 62, 62, 88, 88, 97, 97, 107, 107, 110, 110, 132, 132, 134, 134, 146, 146, 149, 149, 153, 153, 170, 170, 177, 177, 191, 191, 204, 204, 220, 220, 226, 226, 233, 233, 236, 236, 240, 240, 248, 248, 261, 261, 270, 270, 283, 283, 413, 413, 422, 422, 428, 428, 431, 431, 450, 450, 460, 460, 496, 496, 500, 500, 526, 526, 549, 549, 555, 555, 571, 571], "M": [75, 75, 76, 76, 85, 85, 94, 94, 100, 100, 110, 110, 121, 121, 136, 136, 141, 141, 142, 142, 152, 152, 169, 169, 185, 185, 186, 186, 207, 207, 208, 208, 228, 228, 234, 234, 236, 236, 245, 245, 248, 248, 262, 262, 262, 262, 289, 289, 414, 414, 417, 417, 428, 428, 431, 431, 443, 443, 464, 464, 497, 497, 498, 498, 528, 528, 549, 549, 554, 554, 569, 569], "Z": [101, 109, 114, 120, 120, 128, 128, 128, 146, 146, 149, 149, 150, 152, 160, 161, 165, 167, 167, 177, 177, 196, 196, 197, 197, 206, 206, 209, 212, 217, 220, 221, 230, 230, 241, 254, 256, 256, 261, 261, 315, 318, 319, 319, 331, 331, 335, 338, 421, 421, 427, 428, 429, 430, 430, 436, 436, 440, 442, 446, 494, 494, 511, 527, 549, 552, 552, 555, 565, 565, 580, 590], "R": [109, 109, 118, 118, 119, 119, 135, 135, 141, 141, 152, 152, 153, 153, 160, 160, 161, 161, 179, 179, 180, 180, 194, 194, 202, 202, 206, 206, 214, 214, 216, 216, 233, 233, 248, 248, 256, 256, 260, 260, 317, 317, 318, 318, 332, 332, 337, 337, 421, 421, 425, 425, 430, 430, 436, 436, 436, 436, 440, 440, 494, 494, 519, 519, 550, 550, 554, 554, 563, 563, 586, 586], "A": [110, 110, 119, 119, 123, 123, 132, 132, 137, 137, 154, 154, 156, 156, 159, 159, 173, 173, 175, 175, 180, 180, 186, 186, 197, 197, 205, 205, 213, 213, 224, 224, 236, 236, 246, 246, 251, 251, 259, 259, 316, 316, 320, 320, 333, 333, 335, 335, 418, 418, 427, 427, 432, 432, 433, 433, 436, 436, 438, 438, 494, 494, 519, 519, 551, 551, 554, 554, 559, 559, 586, 586]}, "dispersion_cm-1": {"(ζ, 0, 0)": {"ζ = 0": [0, 0, 0, 69, 85, 94, 94, 110, 110, 119, 119, 119, 126, 127, 139, 142, 144, 147, 147, 147, 149, 163, 163, 171, 184, 184, 184, 200, 200, 210, 217, 217, 219, 219, 230, 235, 235, 236, 240, 240, 247, 248, 262, 262, 265, 278, 278, 288, 409, 409, 426, 428, 428, 431, 431, 431, 453, 453, 455, 467, 493, 494, 494, 504, 530, 530, 546, 552, 555, 555, 559, 579], "ζ = 1/4*": [29, 33, 48, 70, 80, 91, 96, 106, 109, 109, 113, 118, 128, 138, 138, 138, 141, 143, 146, 148, 150, 162, 166, 167, 181, 182, 189, 196, 203, 209, 211, 220, 222, 227, 231, 232, 235, 236, 239, 240, 248, 248, 259, 263, 273, 273, 276, 288, 410, 411, 425, 426, 427, 429, 431, 431, 450, 452, 457, 464, 495, 496, 496, 503, 527, 528, 547, 551, 555, 555, 563, 577], "ζ = 1/2": [54, 54, 62, 62, 88, 88, 97, 97, 107, 107, 110, 110, 132, 132, 134, 134, 146, 146, 149, 149, 153, 153, 170, 170, 177, 177, 191, 191, 204, 204, 220, 220, 226, 226, 233, 233, 236, 236, 240, 240, 248, 248, 261, 261, 270, 270, 283, 283, 413, 413, 422, 422, 428, 428, 431, 431, 450, 450, 460, 460, 496, 496, 500, 500, 526, 526, 549, 549, 555, 555, 571, 571]}, "(ζ, ζ, 0)": {"ζ = 0": [0, 0, 0, 69, 85, 94, 94, 110, 110, 119, 119, 119, 126, 127, 139, 142, 144, 147, 147, 147, 149, 163, 163, 171, 184, 184, 184, 200, 200, 210, 217, 217, 219, 219, 230, 235, 235, 236, 240, 240, 247, 248, 262, 262, 265, 278, 278, 288, 409, 409, 426, 428, 428, 431, 431, 431, 453, 453, 455, 467, 493, 494, 494, 504, 530, 530, 546, 552, 555, 555, 559, 579], "ζ = 1/4*": [43, 46, 64, 74, 80, 87, 98, 101, 105, 107, 111, 115, 129, 133, 136, 138, 142, 143, 146, 148, 151, 155, 167, 168, 176, 182, 192, 195, 203, 206, 211, 220, 222, 231, 233, 233, 234, 236, 238, 240, 248, 248, 259, 262, 269, 272, 279, 288, 410, 413, 421, 426, 427, 429, 431, 431, 446, 449, 460, 464, 495, 496, 498, 502, 525, 529, 548, 550, 554, 555, 565, 574], "ζ = 1/2": [75, 75, 76, 76, 85, 85, 94, 94, 100, 100, 110, 110, 121, 121, 136, 136, 141, 141, 142, 142, 152, 152, 169, 169, 185, 185, 186, 186, 207, 207, 208, 208, 228, 228, 234, 234, 236, 236, 245, 245, 248, 248, 262, 262, 262, 262, 289, 289, 414, 414, 417, 417, 428, 428, 431, 431, 443, 443, 464, 464, 497, 497, 498, 498, 528, 528, 549, 549, 554, 554, 569, 569]}, "(0, 0, ζ)": {"ζ = 0": [0, 0, 0, 69, 85, 94, 94, 110, 110, 119, 119, 119, 126, 127, 139, 142, 144, 147, 147, 147, 149, 163, 163, 171, 184, 184, 184, 200, 200, 210, 217, 217, 219, 219, 230, 235, 235, 236, 240, 240, 247, 248, 262, 262, 265, 278, 278, 288, 409, 409, 426, 428, 428, 431, 431, 431, 453, 453, 455, 467, 493, 494, 494, 504, 530, 530, 546, 552, 555, 555, 559, 579], "ζ = 1/4*": [88, 88, 113, 113, 115, 118, 121, 122, 124, 127, 127, 136, 140, 145, 145, 157, 157, 160, 165, 165, 169, 172, 179, 186, 186, 186, 191, 197, 202, 210, 210, 223, 223, 224, 243, 253, 255, 255, 263, 263, 272, 272, 280, 287, 296, 303, 303, 307, 412, 420, 422, 424, 424, 427, 427, 441, 468, 468, 473, 481, 501, 503, 508, 508, 517, 517, 529, 543, 569, 569, 587, 590], "ζ = 1/2": [101, 109, 114, 120, 120, 128, 128, 128, 146, 146, 149, 149, 150, 152, 160, 161, 165, 167, 167, 177, 177, 196, 196, 197, 197, 206, 206, 209, 212, 217, 220, 221, 230, 230, 241, 254, 256, 256, 261, 261, 315, 318, 319, 319, 331, 331, 335, 338, 421, 421, 427, 428, 429, 430, 430, 436, 436, 440, 442, 446, 494, 494, 511, 527, 549, 552, 552, 555, 565, 565, 580, 590]}}, "density_of_states": {"bin_width_cm-1": 40, "percent_of_modes": [0, 2, 9, 14, 13, 11, 11, 5, 2, 0, 11, 5, 6, 6, 5]}, "mean_frequency_cm-1": 290, "mean_frequency_by_element_cm-1": {"Y": 165, "Al": 275, "C": 456}, "debye_temperature_of_the_mean_frequency_K": 556, "widest_gap_cm-1": 71, "branch_groups": [{"branches": 48, "range_cm-1": [0, 338], "kinetic_energy_percent": {"Y": 62, "Al": 31}}, {"branches": 24, "range_cm-1": [409, 594], "kinetic_energy_percent": {"C": 87, "Al": 12}}], "zero_point_energy_meV_per_atom": 53.9, "vibrational_free_energy_meV_per_atom": {"50 K": 54, "100 K": 52, "200 K": 41, "298 K": 22, "600 K": -76, "1000 K": -263}, "vibrational_entropy_J_per_K_mol_atoms": {"50 K": 1.2, "100 K": 5.6, "200 K": 15.0, "298 K": 22.7, "600 K": 38.4, "1000 K": 50.8}, "isochoric_heat_capacity_J_per_K_mol_atoms": {"50 K": 3.3, "100 K": 9.8, "200 K": 17.4, "298 K": 20.7, "600 K": 23.7, "1000 K": 24.5}, "isochoric_specific_heat_at_298_K_J_per_g_K": 0.434, "mean_on_site_force_constant_N_per_m": {"Y": 162, "Al": 140, "C": 154}, "rms_displacement_along_one_axis_at_298_K_Å": {"Y": 0.068, "Al": 0.08, "C": 0.075}, "rms_displacement_along_one_axis_at_0_K_Å": {"Y": 0.036, "Al": 0.052, "C": 0.058}, "rms_displacement_by_axis_at_298_K_Å": {"Y": {"c": 0.065, "perpendicular to c": 0.069}, "Al": {"c": 0.078, "perpendicular to c": 0.082}, "C": {"c": 0.069, "perpendicular to c": 0.078}}}, "structure": {"cell": {"a": 10.904, "c": 3.514}, "sites": [["Y", "2c", 0, 0.5, 0.5], ["Y", "8i", 0.0504, 0.2293, 0], ["Al", "2b", 0, 0, 0.5], ["Al", "4h", 0.2043, 0.7043, 0.5], ["C", "4g", 0.1329, 0.6329, 0], ["C", "4h", 0.3378, 0.8378, 0.5]], "relaxed_in": "r²SCAN", "starting_structure": "a calculated one from the Materials Project"}, "ground_state": {"method": "r²SCAN", "program": "dft", "energy_above_hull_meV_per_atom": 10, "magnetic_order": "none"}, "notes_on_the_results": {"notes": ["The zone's boundary is listed only where a wave doubles the cell. The softest mode there has 77% of its kinetic energy on Y and 16% on Al, and moves the atoms mostly perpendicular to c."]}, "run_times": {"this_property": ["r²SCAN single point, 76 runs: from 15 s (24 atoms, 256 k-points) to 5.5 min (96 atoms, 64 k-points) on 16 vCPUs (AMD EPYC), summing to 3.2 h.", "phonopy, phonon spectrum and thermal properties from given force constants (24 atoms): 2 s on 4 vCPUs (AMD EPYC).", "phonopy, phonon density of states from given force constants (24 atoms): 2 s on 4 vCPUs (AMD EPYC).", "phonopy, phonon dispersion from given force constants (24 atoms): 2 s on 4 vCPUs (AMD EPYC).", "Together these used 52 vCPU-hours."]}}